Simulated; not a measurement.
{"formula": "Li4PdSbO6", "space_group": "C2", "property": "magnetic ground state among collinear orders", "method": {"name": "r²SCAN", "program": "dft", "known_error": "On insulators without a U in our tests, it told rightly whether a magnet has a net moment or is an antiferromagnet in 124 of 135, missed measured ordered moments by 0.4 μB on average, and gave an order to 9 of 22 that really have none. Its competing phases and elements may have used any of our builds. Put on one zero, their energies agreed within 0.13 meV per atom in nine of ten, but about one magnetic run in fifty ended in another state."}, "notes": ["The moments are spins alone, and a site's is that within a sphere whose radius is about 0.4 of its atom's shortest bond.", "A label such as O1 counts that element's sites, in the structure's order.", "The values with spin–orbit coupling rest on a further run, with no atom moved and the spins started along c. All the others leave it out."], "caution": "Some of these results are doubtful; see the notes after them.", "structure": {"cell": {"a": 5.177, "b": 9.153, "c": 5.118, "beta": 108.44}, "sites": [["Li", "2a", 0, 0, 0], ["Li", "2a", 0, 0.3165, 0], ["Li", "2a", 0, 0.6631, 0], ["Li", "2b", 0, 0.1613, 0.5], ["Pd", "2b", 0, 0.8301, 0.5], ["Sb", "2b", 0, 0.4984, 0.5], ["O", "4c", 0.2311, 0.4927, 0.2589], ["O", "4c", 0.2353, 0.6498, 0.7403], ["O", "4c", 0.2448, 0.3394, 0.7259]], "relaxed_in": "r²SCAN", "starting_structure": "a calculated one from the Open Quantum Materials Database"}, "values": {"magnetic_order": "antiferromagnetic", "kind_of_order_is_decided_in_this_method": true, "net_moment_μB_per_formula_unit": 0.0, "site_moments_μB": {"Pd": [0.55, -0.55], "O1": [0.1, -0.1], "O2": [0.09, -0.09]}, "with_spin_orbit": {"sizes_of_spin_moments_μB": {"Pd": 0.55}}, "without_it_on_the_same_k_points": {"sizes_of_spin_moments_μB": {"Pd": 0.55}}, "list_of_orders": [{"order": "the ground state's order (spins opposed in none of the Pd–Pd pairs at 5.12 Å, all at 5.18 Å and half at 5.26 Å)", "energy_meV_per_magnetic_atom": -3.7}, {"order": "spins opposed in all of the Pd–Pd pairs at 5.12 Å, none at 5.18 Å and none at 5.26 Å", "energy_meV_per_magnetic_atom": -3.4}, {"order": "spins opposed in all of the Pd–Pd pairs at 5.12 Å, none at 5.18 Å and all at 5.26 Å", "energy_meV_per_magnetic_atom": -3.0}, {"order": "spins opposed in all of the Pd–Pd pairs at 5.12 Å, all at 5.18 Å and half at 5.26 Å", "energy_meV_per_magnetic_atom": -0.8}, {"order": "parallel spins", "energy_meV_per_magnetic_atom": 0}]}, "ground_state": {"method": "r²SCAN", "program": "dft", "energy_above_hull_meV_per_atom": 51}, "notes_on_the_results": {"notes": ["By their coarse meshes of k-points, the list's energies can be several meV off.", "Spins are parallel out to 5.12 Å, and opposed in all of the Pd–Pd pairs at 5.18 Å and in half at 5.26 Å. The spins form alternating (110) layers, 4.3 Å apart.", "This is the lowest state found from seven collinear starts. The list's distances and energies, per Pd, are from rougher runs with fewer k-points, on the structure relaxed from parallel spins. With the full k-points, and relaxed only where that promised a gain, this state lies 3.7 meV per Pd below parallel spins. Relaxing this order promised next to no gain, so its structure is the one to which the parallel start relaxed. The list leaves out further states, from −0.4 up.", "Without a U, the gap in r²SCAN of a compound with moments on an open d shell can be several times too narrow."]}}